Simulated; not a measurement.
{"material": "amorphous SiO₂/largely crystalline HfO₂ with an oxide layer of 50% La and 50% W, at 10.9×10¹⁴ cations/cm²", "family": "thinner and thicker dipole layers between amorphous silica and largely crystalline hafnia", "design": {"dopant": "W", "codopant": "La", "share": 50, "cations": 12}, "added_cations_1e14_per_cm2": {"La": 5.44, "W": 5.44}, "method": "Learned potentials made this structure. NEP89 quenched the two films, and PET-MAD relaxed them, and then, with every mass set to 25 u, melted the middle of the stack at 5000 K, held it at 3200 K for 4.5 ps, cooled it to 1400 K in 9 ps and then to 100 K, and relaxed it. r²SCAN at 500 eV (PAW, Γ point, dipole correction) then relaxed it for up to 12 steps, towards 0.12 eV/Å. Atoms tagged 0 stayed where the potentials put them, and those tagged 2 moved as one body. The undoped stacks' and crystalline oxides' values were calculated beforehand in the DFT code, with the same PAW files. A threshold shift is the vacuum step of a blank, which is the same stack with a layer of HfO₂, less this stack's. The blank's layer has as many cations as this one. What HSE06 adds to the blank is taken from a blank with eight. No cell was tested for whether bonds still join the silica to the hafnia.", "check_against_measurements": "At this dose the method failed its check. With La, Al and Y, mean shifts from the blank were 0.37 V off, where predicting no shift gives 0.29, though the three came out in the measured order. From the stack with no layer, which wasn't the check's zero, they were 0.20 V off. The measured values were interpolated or scaled from other doses, and the other elements and quantities are unchecked at this one. Measured with La alone, in other stacks: −55 mV for each 10¹⁴/cm² (Suarez-Segovia et al., IEEE Electron Device Letters), and −0.35 V from a cap of unknown dose (Sato et al., VLSI Symposium 2008). No measured shift was compared for W.", "limits": "There is no silicon channel, gate metal or fixed charge, and the layer was put at the interface by hand. The potentials have no explicit long-range electrostatics. PET-MAD's energies favour large dipoles more than r²SCAN's do, so it probably exaggerates differences between layers. The slab's free faces can set its gap. The melt's height is fixed by an assumed volume for each oxide, which the added thickness mostly repeats.", "note": "This is one small glass. Its step scatters from glass to glass by 0.6 to 1.2 V, depending on the layer, so only the mean of many is a prediction. A state's shares are as the DFT code divides it among the atoms, and another division would give other shares.", "zero_of_the_shifts": "The blank only adds HfO₂ to HfO₂, which should shift nothing, yet its vacuum step lies 0.41 ± 0.05 V from that of the stack with no layer, for an unknown cause. So the zero of these shifts is unsure by about that much, and those from the blank were mostly more negative than the measured ones.", "threshold_shift_of_all_cells_V": {"mean": -0.725, "standard_error": 0.071, "cells": 125, "mean_from_the_stack_with_no_layer": -0.318}, "r2SCAN": {"vacuum_step_hafnia_less_silica_eV": -0.389, "slab_gap_eV": 2.678, "highest_filled_state_shares": {"Si": 0.0, "O": 0.96, "Hf": 0.04, "W": 0.0, "La": 0.0}, "lowest_empty_state_shares": {"Si": 0.0, "O": 0.38, "Hf": 0.04, "W": 0.58, "La": 0.01}, "threshold_shift_V": -1.335, "largest_force_left_eV_per_angstrom": 0.255, "dopants": {"La": {"effective_coordination_number": 5.75, "oxygen_bond_angstrom": 2.44, "share_of_its_oxygens_on_Si": 0.21, "share_of_its_oxygens_on_Hf": 0.34}, "W": {"effective_coordination_number": 4.48, "oxygen_bond_angstrom": 1.837, "share_of_its_oxygens_on_Si": 0.04, "share_of_its_oxygens_on_Hf": 0.41}}, "Si_O_Si_bridges": 46, "oxygens_on_one_Si": 5, "O_O_bonds": 0}, "structure_from_the_learned_potentials": {"cell_angstrom": [10.5, 10.5, 32.0], "elements": "Si Si O O Si O O Si O Si Si Si O O O O Si Si O O O O Si O O O O O Si O Si O O O O O Si O Si O Si O O O O O O O O O Si O Si Si Si Si O Si O O O O O Si Si O O O O O O Si O O O O O O Hf O O O O O Hf O O Hf O Hf O O Hf O O O Hf Hf O Hf Hf O O Hf O O O O Hf Hf O Hf Hf Hf O O O O Hf O O O O O O O Hf O Hf Hf O O Hf O O O O Hf Hf Hf O Hf O O O O O O O O W W O O O W O La La O La W O O La O O La La O O O O W O W O O O O O O O", "tags": "100111101110010111010010101001011010100111000111111010001110000100111010112212212112222221111121121222211212222121211112221111112122212121211122111111111111111111111111111111111111111", "positions_angstrom": [[7.8, 0.496, 12.282], [10.06, 7.42, 6.333], [2.42, 7.739, 7.471], [3.742, 8.088, 9.775], [2.662, 0.805, 12.196], [0.923, 3.441, 9.642], [4.574, 4.062, 12.755], [6.4, 3.985, 6.879], [8.505, 2.034, 9.195], [4.03, 2.915, 13.842], [0.194, 9.637, 11.72], [7.18, 6.887, 6.027], [9.618, 8.591, 7.385], [6.749, 10.243, 13.258], [2.889, 2.609, 8.396], [9.198, 10.235, 11.988], [0.035, 4.502, 10.488], [8.129, 3.633, 9.374], [6.654, 5.325, 5.937], [0.5, 6.003, 10.845], [2.307, 5.9, 5.676], [6.117, 7.909, 5.296], [3.818, 4.813, 11.534], [0.992, 3.598, 6.87], [4.068, 4.155, 10.085], [8.722, 7.001, 5.467], [0.229, 8.094, 12.135], [6.251, 1.048, 8.443], [8.091, 9.01, 7.75], [5.854, 5.994, 17.612], [3.432, 8.661, 8.322], [0.663, 9.786, 10.164], [2.77, 2.194, 13.018], [0.709, 1.144, 8.317], [7.408, 3.673, 10.853], [4.889, 4.062, 7.449], [8.325, 3.508, 12.211], [2.571, 5.163, 8.15], [4.986, 8.916, 5.921], [2.668, 7.699, 12.07], [1.678, 0.265, 9.343], [1.242, 0.066, 12.662], [0.806, 8.001, 5.429], [0.138, 6.085, 7.094], [6.625, 2.439, 6.298], [4.974, 8.65, 14.416], [8.046, 9.732, 9.202], [8.21, 1.974, 12.871], [9.888, 3.752, 11.812], [9.313, 4.702, 9.465], [4.069, 7.688, 11.274], [2.778, 10.134, 8.314], [1.35, 6.64, 12.123], [1.266, 2.675, 8.204], [3.678, 4.028, 8.516], [6.469, 0.862, 6.818], [4.736, 6.194, 11.425], [5.244, 9.584, 13.14], [3.738, 4.071, 18.032], [7.447, 4.266, 8.079], [7.717, 10.283, 6.762], [4.834, 8.659, 7.527], [3.55, 8.438, 5.234], [7.495, 0.754, 9.428], [1.484, 5.181, 6.924], [7.299, 7.582, 7.512], [2.518, 0.966, 10.585], [6.965, 0.756, 10.937], [10.014, 9.139, 14.558], [5.354, 0.035, 5.894], [3.571, 6.37, 16.222], [2.321, 7.546, 5.857], [0.269, 4.495, 15.557], [0.779, 0.357, 19.123], [3.622, 4.296, 26.714], [6.067, 7.79, 26.762], [5.178, 2.589, 20.938], [6.387, 6.038, 24.95], [7.504, 0.79, 25.23], [5.009, 0.809, 22.783], [3.666, 6.035, 24.754], [2.584, 7.789, 23.098], [6.33, 0.692, 19.356], [8.921, 9.538, 24.753], [7.504, 4.289, 25.236], [8.875, 7.79, 26.711], [3.621, 0.791, 26.705], [2.256, 7.787, 25.232], [6.062, 0.786, 26.755], [3.773, 5.958, 22.644], [2.504, 0.786, 23.092], [10.334, 6.276, 20.876], [9.213, 9.503, 22.634], [10.309, 7.77, 22.958], [8.869, 0.792, 26.706], [7.606, 9.428, 21.331], [1.243, 7.744, 21.407], [10.169, 6.038, 26.339], [1.181, 2.393, 17.038], [2.256, 4.289, 25.236], [4.92, 9.536, 26.334], [6.386, 2.54, 24.948], [1.141, 9.539, 24.952], [6.512, 4.318, 21.421], [3.967, 10.457, 12.638], [6.066, 4.285, 26.766], [5.176, 7.899, 22.928], [8.914, 2.543, 24.754], [4.918, 6.037, 26.342], [2.252, 0.79, 25.234], [3.665, 2.546, 24.755], [9.22, 6.011, 22.58], [7.507, 7.788, 25.235], [3.735, 2.564, 22.577], [1.136, 6.038, 24.945], [10.329, 0.7, 22.811], [5.227, 9.382, 21.028], [7.688, 7.702, 23.044], [9.244, 2.524, 22.588], [8.873, 4.296, 26.712], [3.668, 9.536, 24.749], [1.135, 2.539, 24.944], [10.256, 4.285, 22.61], [7.65, 2.521, 21.333], [2.554, 4.277, 23.073], [10.344, 2.307, 20.891], [1.154, 0.756, 21.211], [5.338, 6.256, 21.18], [10.168, 9.538, 26.341], [3.152, 2.226, 16.829], [0.817, 7.786, 26.762], [0.812, 0.79, 26.763], [4.918, 2.539, 26.34], [5.002, 4.279, 22.751], [0.816, 4.286, 26.762], [2.493, 2.316, 21.018], [3.625, 7.789, 26.704], [3.772, 9.606, 22.643], [10.166, 2.539, 26.338], [5.406, 2.59, 18.884], [6.543, 7.991, 19.456], [6.537, 0.808, 21.529], [6.392, 9.537, 24.942], [8.915, 6.04, 24.753], [1.369, 7.844, 19.254], [0.739, 6.39, 13.671], [5.77, 4.93, 15.193], [8.278, 7.301, 13.183], [10.321, 4.494, 18.439], [2.87, 0.573, 15.717], [10.098, 3.592, 16.827], [4.682, 5.073, 16.705], [3.944, 1.315, 18.364], [6.689, 4.172, 19.38], [5.924, 9.501, 17.146], [5.615, 9.459, 18.872], [8.33, 4.222, 16.838], [6.253, 6.27, 13.461], [0.571, 0.58, 15.333], [5.335, 8.5, 11.888], [7.137, 2.805, 15.222], [0.385, 9.162, 18.598], [7.72, 6.242, 21.064], [7.764, 4.418, 23.052], [1.118, 4.275, 20.558], [3.938, 8.966, 18.691], [5.56, 2.946, 16.896], [8.193, 5.928, 18.553], [3.59, 8.871, 16.323], [7.814, 0.724, 23.112], [7.738, 4.429, 13.37], [5.27, 1.982, 14.148], [9.355, 1.999, 15.978], [6.428, 7.789, 21.576], [3.44, 3.555, 15.232], [9.745, 7.418, 14.196], [2.54, 6.148, 21.109], [2.376, 5.223, 12.054], [1.075, 9.274, 16.898], [2.43, 9.531, 21.193], [9.236, 8.563, 18.389], [9.207, 6.796, 15.722], [10.39, 9.365, 20.929]]}, "structure_after_r2SCAN": {"cell_angstrom": [10.5, 10.5, 32.0], "elements": "Si Si O O Si O O Si O Si Si Si O O O O Si Si O O O O Si O O O O O Si O Si O O O O O Si O Si O Si O O O O O O O O O Si O Si Si Si Si O Si O O O O O Si Si O O O O O O Si O O O O O O Hf O O O O O Hf O O Hf O Hf O O Hf O O O Hf Hf O Hf Hf O O Hf O O O O Hf Hf O Hf Hf Hf O O O O Hf O O O O O O O Hf O Hf Hf O O Hf O O O O Hf Hf Hf O Hf O O O O O O O O W W O O O W O La La O La W O O La O O La La O O O O W O W O O O O O O O", "tags": "100111101110010111010010101001011010100111000111111010001110000100111010112212212112222221111121121222211212222121211112221111112122212121211122111111111111111111111111111111111111111", "positions_angstrom": [[7.868, 0.486, 12.261], [10.06, 7.42, 6.333], [2.42, 7.739, 7.471], [3.741, 8.054, 9.764], [2.719, 0.765, 12.194], [0.923, 3.426, 9.63], [4.646, 4.03, 12.746], [6.4, 3.985, 6.879], [8.522, 2.036, 9.146], [4.159, 2.839, 13.804], [0.251, 9.613, 11.718], [7.18, 6.887, 6.027], [9.618, 8.591, 7.385], [6.833, 10.206, 13.225], [2.889, 2.609, 8.396], [9.265, 10.224, 11.974], [0.059, 4.517, 10.457], [8.154, 3.636, 9.364], [6.654, 5.325, 5.937], [0.598, 6.0, 10.758], [2.307, 5.9, 5.676], [6.117, 7.909, 5.296], [3.886, 4.799, 11.541], [0.992, 3.598, 6.87], [4.104, 4.16, 10.07], [8.722, 7.001, 5.467], [0.294, 8.067, 12.107], [6.251, 1.048, 8.443], [8.091, 9.01, 7.75], [5.86, 5.546, 17.767], [3.432, 8.661, 8.322], [0.694, 9.772, 10.157], [2.868, 2.147, 13.012], [0.709, 1.144, 8.317], [7.45, 3.656, 10.842], [4.889, 4.062, 7.449], [8.372, 3.501, 12.197], [2.571, 5.163, 8.15], [4.986, 8.916, 5.921], [2.72, 7.662, 12.078], [1.687, 0.271, 9.348], [1.314, 0.006, 12.672], [0.806, 8.001, 5.429], [0.138, 6.085, 7.094], [6.625, 2.439, 6.298], [5.093, 8.612, 14.366], [8.049, 9.735, 9.193], [8.28, 1.964, 12.841], [9.922, 3.783, 11.784], [9.334, 4.712, 9.434], [4.119, 7.661, 11.266], [2.778, 10.134, 8.314], [1.401, 6.594, 12.088], [1.266, 2.675, 8.204], [3.678, 4.028, 8.516], [6.469, 0.862, 6.818], [4.795, 6.178, 11.454], [5.324, 9.558, 13.089], [3.473, 4.015, 17.761], [7.447, 4.266, 8.079], [7.717, 10.283, 6.762], [4.834, 8.659, 7.527], [3.55, 8.438, 5.234], [7.512, 0.765, 9.415], [1.484, 5.181, 6.924], [7.299, 7.582, 7.512], [2.54, 0.957, 10.585], [7.014, 0.772, 10.929], [9.977, 8.952, 14.584], [5.354, 0.035, 5.894], [3.854, 6.342, 16.077], [2.321, 7.546, 5.857], [0.607, 4.51, 15.811], [1.1, -0.182, 19.162], [3.978, 3.679, 26.742], [6.424, 7.173, 26.79], [5.497, 1.962, 20.912], [6.743, 5.421, 24.978], [7.86, 0.173, 25.258], [5.354, 0.212, 22.816], [4.022, 5.418, 24.782], [2.94, 7.175, 23.106], [6.67, 0.053, 19.312], [9.277, 8.921, 24.781], [7.861, 3.672, 25.264], [9.231, 7.173, 26.739], [3.977, 0.174, 26.733], [2.612, 7.17, 25.26], [6.419, 0.168, 26.783], [4.088, 5.331, 22.671], [2.852, 0.178, 23.115], [10.681, 5.694, 20.921], [9.575, 8.896, 22.652], [10.675, 7.178, 22.986], [9.225, 0.175, 26.734], [7.958, 8.809, 21.351], [1.593, 7.143, 21.406], [10.525, 5.421, 26.367], [1.348, 2.113, 17.025], [2.612, 3.672, 25.264], [5.277, 8.919, 26.361], [6.742, 1.923, 24.976], [1.497, 8.922, 24.98], [6.849, 3.706, 21.462], [4.027, 10.414, 12.605], [6.422, 3.668, 26.793], [5.539, 7.326, 23.007], [9.271, 1.926, 24.782], [5.274, 5.42, 26.369], [2.609, 0.173, 25.262], [4.022, 1.929, 24.783], [9.586, 5.401, 22.615], [7.863, 7.171, 25.263], [4.064, 1.954, 22.598], [1.493, 5.42, 24.972], [10.673, 0.092, 22.839], [5.588, 8.776, 21.073], [8.051, 7.089, 23.076], [9.565, 1.921, 22.604], [9.229, 3.679, 26.739], [4.025, 8.919, 24.777], [1.492, 1.922, 24.972], [10.602, 3.674, 22.621], [7.967, 1.889, 21.325], [2.899, 3.668, 23.104], [10.655, 1.703, 20.918], [1.489, 0.178, 21.236], [5.668, 5.647, 21.27], [10.524, 8.92, 26.369], [3.383, 2.046, 16.87], [1.174, 7.169, 26.789], [1.168, 0.173, 26.791], [5.274, 1.921, 26.368], [5.343, 3.642, 22.768], [1.172, 3.669, 26.79], [2.803, 1.74, 21.064], [3.981, 7.172, 26.732], [4.103, 9.005, 22.668], [10.523, 1.922, 26.366], [5.843, 1.94, 18.915], [6.844, 7.298, 19.55], [6.873, 0.17, 21.576], [6.748, 8.92, 24.97], [9.271, 5.423, 24.781], [1.693, 7.302, 19.242], [0.65, 6.252, 13.554], [5.918, 4.734, 15.232], [8.267, 7.32, 12.847], [10.415, 3.988, 18.545], [3.057, 0.369, 15.761], [10.346, 3.37, 16.812], [4.684, 4.874, 16.67], [4.093, 1.144, 18.472], [6.974, 3.607, 19.403], [6.337, 8.792, 17.183], [6.016, 8.805, 18.905], [8.555, 4.014, 16.778], [6.339, 6.264, 13.621], [0.73, 0.266, 15.47], [5.387, 8.506, 11.818], [7.266, 2.741, 15.209], [0.672, 8.625, 18.645], [8.046, 5.597, 21.137], [8.123, 3.765, 23.075], [1.413, 3.688, 20.535], [4.284, 8.645, 18.743], [5.594, 2.667, 17.002], [8.305, 5.46, 18.608], [3.821, 8.721, 16.376], [8.154, 0.116, 23.13], [7.803, 4.402, 13.374], [5.416, 1.912, 14.068], [9.591, 1.882, 15.794], [6.764, 7.171, 21.659], [3.607, 3.414, 15.23], [9.642, 7.3, 13.995], [2.874, 5.534, 21.121], [2.43, 5.19, 12.043], [1.327, 8.838, 16.926], [2.767, 8.941, 21.219], [9.519, 8.037, 18.417], [8.825, 6.535, 15.334], [10.72, 8.761, 20.923]]}, "run_times": ["melt and quench of 2 cells with the learned potential PET-MAD, 64 runs (183 atoms): 2,870 to 6,989 s each on 4 vCPUs (AMD EPYC, Intel Xeon).", "r²SCAN relaxation, 127 runs (183 atoms): 169 to 1,057 s each on 16 vCPUs (AMD EPYC, Intel Xeon).", "HSE06 single point, 3 runs (183 atoms): 567 to 1,254 s each on 16 vCPUs (AMD EPYC, Intel Xeon)."]}